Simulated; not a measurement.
{"material": "amorphous Al₀.₆Ca₀.₄O₁.₃ on Ge", "family": "amorphous insulators on silicon, germanium and other cubic channels", "design": {"channel": "Ge", "host": "Al", "guest": "Ca", "share": 0.4, "nitrogen": 0}, "what": "one periodic stack of amorphous Al₀.₆Ca₀.₄O₁.₃ and Ge(001), with two interfaces", "formula": "Al38Ca25Ge88O98", "method": "A stack is periodic, with two abrupt interfaces on Ge(001), and has no native oxide, interlayer, hydrogen or fixed charge. The insulator has just enough extra anions to take the electrons of the faces' cut bonds. The insulator was melted and quenched between the faces by the learned potential PET-MAD, with every mass set to 25 u, under restraints that keep the channel whole, its back bonds free of anions, the anions apart and the film unpolarised. Then r²SCAN relaxed it for up to about eight steps at one k-point, with the channel's inner planes held, and lined up the two sides by the potentials at their atoms. The insulator's edges are medians over 6 cells of the glass alone, which PET-MAD quenched and r²SCAN relaxed. They are from PBE0 with 1/ε∞ of exact exchange, in one snapshot of PET-MAD's zero-point and 300 K vibrations. The channel's edges are HSE06's at r²SCAN's lattice, with the valence edge raised as spin–orbit coupling raises r²SCAN's. The code is our DFT code, but for the channel's lattice and spin–orbit shift and the glass's ε∞, which are VASP's.", "check_against_measurements": {"summary": "This method failed its check, against internal photoemission from one group on 12 channels and photoemission from seven groups on silicon. Between channels, a change in the insulator's conduction edge over the channel's valence edge was 0.68 eV off (root mean square), where 0.5 was allowed and predicting no change gives 0.70. A change of insulator was 0.69 eV off for electrons, against 0.64, and 0.87 for holes, against 0.92. Without silica, both were about twice as far off as predicting no change. Against internal photoemission, the conduction edges of insulators other than silica lay 0.5 eV too low on silicon, on average, and 0.5 eV too high on germanium. Barriers for holes were 0.7 eV too high on average, and Al₂O₃'s and HfO₂'s on silicon 0.9 to 2.3 eV too high. Nine of the alloy channels weren't compared, SiGe among them. The channel's gap, which the barrier for electrons subtracts, is unchecked, as are the density, the permittivity and the bonds.", "properties": {}}, "caveats": ["The potential feels no long-range field, and it sets where the ions near the interface end up, and so the interface's dipole. Melting eight pairs again in r²SCAN moved their mean barriers by up to 0.7 eV, and the standard errors leave that out.", "A stack has a gap if r²SCAN gives it over 0.3 eV at its one k-point. The others are averaged in, and the mean is unsound if they are the majority.", "By our own rule, a cell is partly crystallised if its cations' strongest Bragg peak is over half a perfect crystal's. Glassy ones have 0.15 to 0.4 of it, and some lie between.", "The hybrid's gaps of these glasses can miss those of real films by about 2 eV either way. Silica's is 9.9 eV against a measured 8.9 (Afanas'ev and Stesmans, 2000)."], "against_photoemission": "This very pair wasn't compared. In the check's Al₂O₃ on Ge, the insulator's conduction edge over the channel's valence edge is 0.58 eV above one group's measured value, and the barrier for holes is 0.48 eV above what follows from that group's gap of the insulator. This design may miss by another amount.", "this_stack": {"electron_barrier_ev": 2.603, "hole_barrier_ev": 3.295, "r2scan_gap_at_one_k_point_ev": 0.912}, "mean_of_all_stacks": {"electron_barrier_ev": 3.037, "hole_barrier_ev": 2.862, "percent_with_a_gap": 80.0}, "partly_crystallised": false, "strongest_bragg_peak_of_the_cations": 0.112, "mean_atom_of_the_channel_faces": {"bonds_to_insulator_anions": 2.062, "bonds_to_insulator_cations": 0.0, "bonds_along_the_face": 0.0, "share_with_under_four_bonds": 0.0}, "largest_force_left_ev_angstrom": 0.073, "quench_ps": 13.8, "structure_from_learned_potential": {"lattice_angstrom": [[11.361, 0.0, 0.0], [0.0, 11.361, 0.0], [0.0, 0.0, 33.544]], "sites_fractional": [["Ge", 0.0194, 0.0318, 0.4144], ["Ge", 0.2315, 0.226, 0.4242], ["Ge", 0.0351, 0.5188, 0.4277], ["Ge", 0.2554, 0.7386, 0.4241], ["Ge", 0.5096, 0.0269, 0.4231], ["Ge", 0.7356, 0.2255, 0.4213], ["Ge", 0.5294, 0.5254, 0.4259], ["Ge", 0.7372, 0.737, 0.4287], ["Ge", 0.1338, 0.3794, 0.3827], ["Ge", 0.3738, 0.1286, 0.3791], ["Ge", 0.1378, 0.8793, 0.3828], ["Ge", 0.3876, 0.6271, 0.3805], ["Ge", 0.6323, 0.3805, 0.3837], ["Ge", 0.8742, 0.1315, 0.3753], ["Ge", 0.625, 0.8763, 0.385], ["Ge", 0.8817, 0.6274, 0.3866], ["Ge", 0.0047, 0.2591, 0.3384], ["Ge", 0.2539, 0.0003, 0.3378], ["Ge", 0.0039, 0.7537, 0.3417], ["Ge", 0.2572, 0.5028, 0.3395], ["Ge", 0.5031, 0.2584, 0.34], ["Ge", 0.7482, 0.997, 0.339], ["Ge", 0.5047, 0.7553, 0.3392], ["Ge", 0.7568, 0.503, 0.341], ["Ge", 0.125, 0.125, 0.2963], ["Ge", 0.375, 0.375, 0.2963], ["Ge", 0.125, 0.625, 0.2963], ["Ge", 0.375, 0.875, 0.2963], ["Ge", 0.625, 0.125, 0.2963], ["Ge", 0.875, 0.375, 0.2963], ["Ge", 0.625, 0.625, 0.2963], ["Ge", 0.875, 0.875, 0.2963], ["Ge", 0.0, 0.0, 0.254], ["Ge", 0.25, 0.25, 0.254], ["Ge", 0.0, 0.5, 0.254], ["Ge", 0.25, 0.75, 0.254], ["Ge", 0.5, 0.0, 0.254], ["Ge", 0.75, 0.25, 0.254], ["Ge", 0.5, 0.5, 0.254], ["Ge", 0.75, 0.75, 0.254], ["Ge", 0.125, 0.375, 0.2117], ["Ge", 0.375, 0.125, 0.2117], ["Ge", 0.125, 0.875, 0.2117], ["Ge", 0.375, 0.625, 0.2117], ["Ge", 0.625, 0.375, 0.2117], ["Ge", 0.875, 0.125, 0.2117], ["Ge", 0.625, 0.875, 0.2117], ["Ge", 0.875, 0.625, 0.2117], ["Ge", 0.0, 0.25, 0.1693], ["Ge", 0.25, 0.0, 0.1693], ["Ge", 0.0, 0.75, 0.1693], ["Ge", 0.25, 0.5, 0.1693], ["Ge", 0.5, 0.25, 0.1693], ["Ge", 0.75, 0.0, 0.1693], ["Ge", 0.5, 0.75, 0.1693], ["Ge", 0.75, 0.5, 0.1693], ["Ge", 0.125, 0.125, 0.127], ["Ge", 0.375, 0.375, 0.127], ["Ge", 0.125, 0.625, 0.127], ["Ge", 0.375, 0.875, 0.127], ["Ge", 0.625, 0.125, 0.127], ["Ge", 0.875, 0.375, 0.127], ["Ge", 0.625, 0.625, 0.127], ["Ge", 0.875, 0.875, 0.127], ["Ge", 0.9937, 0.0064, 0.0823], ["Ge", 0.2467, 0.2515, 0.0821], ["Ge", 0.9992, 0.4998, 0.0853], ["Ge", 0.2496, 0.7519, 0.0862], ["Ge", 0.5, 0.0034, 0.082], ["Ge", 0.7434, 0.2547, 0.0836], ["Ge", 0.4998, 0.4983, 0.0834], ["Ge", 0.7495, 0.7517, 0.0833], ["Ge", 0.1164, 0.3779, 0.0403], ["Ge", 0.3799, 0.1378, 0.0383], ["Ge", 0.1263, 0.8765, 0.0445], ["Ge", 0.3699, 0.6251, 0.044], ["Ge", 0.6113, 0.3672, 0.0385], ["Ge", 0.8654, 0.1343, 0.0387], ["Ge", 0.6293, 0.8761, 0.0389], ["Ge", 0.8793, 0.6266, 0.0435], ["Ge", 0.9622, 0.2876, 0.9962], ["Ge", 0.2652, 0.9847, 0.0026], ["Ge", 0.0294, 0.7289, 0.0031], ["Ge", 0.2365, 0.5139, 0.0005], ["Ge", 0.5134, 0.2284, 0.9823], ["Ge", 0.7311, 0.0202, 0.9941], ["Ge", 0.4765, 0.7651, 0.0014], ["Ge", 0.7537, 0.496, 0.0042], ["O", 0.3921, 0.1331, 0.698], ["O", 0.8542, 0.6492, 0.6974], ["O", 0.1144, 0.6175, 0.5464], ["Al", 0.7927, 0.1751, 0.5116], ["O", 0.7892, 0.0105, 0.5131], ["O", 0.3709, 0.9474, 0.807], ["O", 0.8326, 0.8945, 0.6576], ["Al", 0.1835, 0.4918, 0.5714], ["O", 0.9133, 0.2146, 0.5384], ["Ca", 0.7406, 0.4089, 0.915], ["O", 0.7365, 0.0034, 0.5955], ["O", 0.233, 0.7496, 0.6499], ["O", 0.5206, 0.5813, 0.8044], ["Ca", 0.0432, 0.6365, 0.9131], ["Ca", 0.3062, 0.0705, 0.7605], ["Al", 0.0644, 0.2921, 0.9052], ["O", 0.0871, 0.4381, 0.8922], ["O", 0.9223, 0.4103, 0.7058], ["Al", 0.0696, 0.8471, 0.8587], ["O", 0.0049, 0.8591, 0.5199], ["O", 0.6229, 0.0449, 0.7632], ["Al", 0.8724, 0.207, 0.8363], ["Ca", 0.6766, 0.6985, 0.7765], ["Al", 0.6583, 0.4397, 0.5963], ["Ca", 0.5482, 0.3485, 0.519], ["Ca", 0.3813, 0.864, 0.5186], ["O", 0.8542, 0.3943, 0.9783], ["Ca", 0.9671, 0.9648, 0.9295], ["Al", 0.4649, 0.5744, 0.8532], ["O", 0.7803, 0.3777, 0.6193], ["O", 0.3163, 0.4797, 0.547], ["Ca", 0.9406, 0.2862, 0.5999], ["O", 0.6959, 0.5652, 0.9612], ["O", 0.067, 0.8227, 0.8054], ["Al", 0.2336, 0.597, 0.6593], ["O", 0.311, 0.9756, 0.6274], ["O", 0.5597, 0.5801, 0.7235], ["Ca", 0.742, 0.1967, 0.7412], ["Ca", 0.2382, 0.2831, 0.6694], ["Al", 0.2915, 0.8254, 0.609], ["O", 0.0441, 0.2232, 0.6582], ["O", 0.7801, 0.0119, 0.9444], ["Al", 0.4786, 0.4524, 0.6947], ["Ca", 0.0857, 0.2276, 0.5139], ["O", 0.6807, 0.7321, 0.8911], ["Ca", 0.2925, 0.7672, 0.8188], ["Ca", 0.5251, 0.7205, 0.6754], ["O", 0.0081, 0.2107, 0.864], ["Al", 0.6662, 0.0233, 0.5468], ["Al", 0.9985, 0.6806, 0.8029], ["O", 0.9018, 0.6224, 0.5308], ["Ca", 0.4257, 0.5384, 0.6013], ["O", 0.2091, 0.0186, 0.9537], ["Al", 0.4294, 0.0135, 0.8492], ["O", 0.8586, 0.5615, 0.8906], ["Ca", 0.291, 0.5485, 0.4881], ["O", 0.4351, 0.334, 0.6609], ["O", 0.3868, 0.4342, 0.7388], ["O", 0.7031, 0.7591, 0.587], ["Al", 0.6065, 0.6343, 0.9263], ["O", 0.0338, 0.4564, 0.4767], ["O", 0.5618, 0.9097, 0.5459], ["Al", 0.1284, 0.9478, 0.5366], ["Ca", 0.969, 0.997, 0.776], ["O", 0.4997, 0.9343, 0.8901], ["Ca", 0.4066, 0.3796, 0.9131], ["O", 0.2056, 0.9919, 0.4942], ["Al", 0.9729, 0.5583, 0.7121], ["O", 0.1305, 0.6203, 0.9798], ["Ca", 0.1987, 0.4887, 0.7535], ["Al", 0.66, 0.0206, 0.8126], ["Al", 0.839, 0.806, 0.7005], ["O", 0.9827, 0.7913, 0.9591], ["O", 0.4992, 0.7173, 0.9511], ["O", 0.0958, 0.1519, 0.4385], ["O", 0.2016, 0.2257, 0.8977], ["O", 0.0638, 0.4, 0.556], ["O", 0.9299, 0.9634, 0.448], ["O", 0.1245, 0.2934, 0.7352], ["O", 0.5897, 0.3005, 0.9418], ["O", 0.2984, 0.0536, 0.8738], ["O", 0.6505, 0.173, 0.5338], ["Al", 0.5276, 0.2057, 0.6826], ["O", 0.2208, 0.8509, 0.5635], ["Al", 0.3472, 0.989, 0.681], ["O", 0.5207, 0.3612, 0.5848], ["O", 0.9299, 0.2807, 0.7934], ["O", 0.3677, 0.0819, 0.5445], ["O", 0.1885, 0.778, 0.8812], ["O", 0.9483, 0.8021, 0.5934], ["O", 0.5522, 0.5225, 0.8938], ["Al", 0.8119, 0.8547, 0.6075], ["O", 0.6, 0.5348, 0.6358], ["O", 0.145, 0.1308, 0.8022], ["O", 0.3117, 0.659, 0.7621], ["Al", 0.005, 0.5128, 0.5245], ["O", 0.3105, 0.4501, 0.9618], ["O", 0.6202, 0.129, 0.4369], ["O", 0.593, 0.0905, 0.9822], ["O", 0.2118, 0.9721, 0.7079], ["O", 0.5581, 0.1006, 0.8426], ["O", 0.925, 0.1389, 0.7235], ["O", 0.1282, 0.0769, 0.5666], ["O", 0.7902, 0.3082, 0.8623], ["Ca", 0.159, 0.7801, 0.7204], ["O", 0.0157, 0.598, 0.7604], ["Al", 0.8795, 0.904, 0.4911], ["O", 0.6102, 0.3225, 0.7061], ["O", 0.0841, 0.6002, 0.8376], ["Ca", 0.0071, 0.015, 0.6757], ["Al", 0.5732, 0.8183, 0.8656], ["Al", 0.5994, 0.9561, 0.7212], ["Al", 0.1774, 0.4807, 0.8509], ["Al", 0.9996, 0.7298, 0.5522], ["O", 0.5683, 0.8944, 0.6371], ["O", 0.4611, 0.4627, 0.467], ["Al", 0.5642, 0.8271, 0.5904], ["O", 0.9367, 0.7963, 0.8793], ["Ca", 0.7425, 0.4705, 0.6778], ["O", 0.9663, 0.8666, 0.724], ["O", 0.4339, 0.0065, 0.4683], ["O", 0.3284, 0.5016, 0.8593], ["Ca", 0.3435, 0.8233, 0.9174], ["O", 0.6625, 0.4881, 0.5467], ["O", 0.7935, 0.2609, 0.4676], ["Al", 0.823, 0.6966, 0.8696], ["O", 0.3307, 0.7399, 0.4695], ["O", 0.4473, 0.7263, 0.8629], ["O", 0.3822, 0.5683, 0.6712], ["Ca", 0.6153, 0.1039, 0.9107], ["Al", 0.4476, 0.2618, 0.6131], ["O", 0.7865, 0.7866, 0.4759], ["O", 0.4567, 0.9045, 0.7072], ["O", 0.5445, 0.1526, 0.6299], ["O", 0.1516, 0.3857, 0.8111], ["O", 0.0645, 0.9945, 0.8702], ["Al", 0.325, 0.0893, 0.4947], ["O", 0.4262, 0.7518, 0.5931], ["O", 0.4112, 0.1787, 0.9401], ["Al", 0.2741, 0.0836, 0.5865], ["O", 0.8448, 0.6673, 0.8166], ["Al", 0.9944, 0.2703, 0.7054], ["O", 0.8078, 0.077, 0.8166], ["Al", 0.1464, 0.1177, 0.8562], ["Al", 0.4407, 0.5683, 0.7594], ["Ca", 0.9184, 0.4548, 0.8374], ["O", 0.6452, 0.0765, 0.6888], ["Al", 0.0845, 0.2693, 0.7863], ["O", 0.1529, 0.6207, 0.4384], ["Al", 0.64, 0.0299, 0.6374], ["O", 0.2127, 0.4951, 0.6215], ["O", 0.0048, 0.2348, 0.949], ["Ca", 0.7135, 0.6585, 0.5265], ["O", 0.635, 0.6283, 0.4484], ["O", 0.6949, 0.8298, 0.7233], ["Al", 0.2837, 0.1172, 0.9221], ["O", 0.3015, 0.2186, 0.609], ["O", 0.1205, 0.5782, 0.6942], ["O", 0.3635, 0.869, 0.9852], ["O", 0.286, 0.2304, 0.4748], ["O", 0.6471, 0.8661, 0.8229]]}, "structure_after_r2scan": {"lattice_angstrom": [[11.361, 0.0, 0.0], [0.0, 11.361, 0.0], [0.0, 0.0, 33.544]], "sites_fractional": [["Ge", 0.0167, 0.0352, 0.4188], ["Ge", 0.2373, 0.2314, 0.4229], ["Ge", 0.0293, 0.5162, 0.4234], ["Ge", 0.2484, 0.7352, 0.4227], ["Ge", 0.5065, 0.0262, 0.4232], ["Ge", 0.7329, 0.2243, 0.4222], ["Ge", 0.5265, 0.5252, 0.4252], ["Ge", 0.7331, 0.735, 0.4266], ["Ge", 0.1342, 0.3796, 0.3809], ["Ge", 0.3739, 0.1274, 0.3785], ["Ge", 0.1307, 0.8806, 0.3852], ["Ge", 0.3847, 0.6278, 0.38], ["Ge", 0.631, 0.3792, 0.384], ["Ge", 0.8721, 0.1274, 0.3769], ["Ge", 0.6207, 0.876, 0.3851], ["Ge", 0.8768, 0.6264, 0.3849], ["Ge", 0.0029, 0.2548, 0.3383], ["Ge", 0.2501, 0.9985, 0.3383], ["Ge", 0.0023, 0.7537, 0.3413], ["Ge", 0.2569, 0.5031, 0.3381], ["Ge", 0.503, 0.2573, 0.3394], ["Ge", 0.7467, 0.9959, 0.3387], ["Ge", 0.5036, 0.7546, 0.3384], ["Ge", 0.7539, 0.5009, 0.3399], ["Ge", 0.125, 0.125, 0.2963], ["Ge", 0.375, 0.375, 0.2963], ["Ge", 0.125, 0.625, 0.2963], ["Ge", 0.375, 0.875, 0.2963], ["Ge", 0.625, 0.125, 0.2963], ["Ge", 0.875, 0.375, 0.2963], ["Ge", 0.625, 0.625, 0.2963], ["Ge", 0.875, 0.875, 0.2963], ["Ge", 0.0, 0.0, 0.254], ["Ge", 0.25, 0.25, 0.254], ["Ge", 0.0, 0.5, 0.254], ["Ge", 0.25, 0.75, 0.254], ["Ge", 0.5, 0.0, 0.254], ["Ge", 0.75, 0.25, 0.254], ["Ge", 0.5, 0.5, 0.254], ["Ge", 0.75, 0.75, 0.254], ["Ge", 0.125, 0.375, 0.2117], ["Ge", 0.375, 0.125, 0.2117], ["Ge", 0.125, 0.875, 0.2117], ["Ge", 0.375, 0.625, 0.2117], ["Ge", 0.625, 0.375, 0.2117], ["Ge", 0.875, 0.125, 0.2117], ["Ge", 0.625, 0.875, 0.2117], ["Ge", 0.875, 0.625, 0.2117], ["Ge", 0.0, 0.25, 0.1693], ["Ge", 0.25, 0.0, 0.1693], ["Ge", 0.0, 0.75, 0.1693], ["Ge", 0.25, 0.5, 0.1693], ["Ge", 0.5, 0.25, 0.1693], ["Ge", 0.75, 0.0, 0.1693], ["Ge", 0.5, 0.75, 0.1693], ["Ge", 0.75, 0.5, 0.1693], ["Ge", 0.125, 0.125, 0.127], ["Ge", 0.375, 0.375, 0.127], ["Ge", 0.125, 0.625, 0.127], ["Ge", 0.375, 0.875, 0.127], ["Ge", 0.625, 0.125, 0.127], ["Ge", 0.875, 0.375, 0.127], ["Ge", 0.625, 0.625, 0.127], ["Ge", 0.875, 0.875, 0.127], ["Ge", 0.996, 0.0029, 0.0831], ["Ge", 0.248, 0.2488, 0.0827], ["Ge", 0.0001, 0.4981, 0.0857], ["Ge", 0.2513, 0.7495, 0.0865], ["Ge", 0.5015, 0.0008, 0.0823], ["Ge", 0.7445, 0.2523, 0.0839], ["Ge", 0.5012, 0.4958, 0.0842], ["Ge", 0.7514, 0.7491, 0.0841], ["Ge", 0.1171, 0.3741, 0.0411], ["Ge", 0.3775, 0.1302, 0.0385], ["Ge", 0.1248, 0.8703, 0.0445], ["Ge", 0.3703, 0.62, 0.0445], ["Ge", 0.6097, 0.3626, 0.039], ["Ge", 0.8662, 0.1284, 0.0395], ["Ge", 0.629, 0.8698, 0.0394], ["Ge", 0.8785, 0.6228, 0.0436], ["Ge", 0.9625, 0.281, 0.9982], ["Ge", 0.2666, 0.9746, 0.0035], ["Ge", 0.028, 0.7227, 0.0031], ["Ge", 0.2357, 0.5095, 0.0017], ["Ge", 0.5111, 0.2195, 0.9844], ["Ge", 0.7298, 0.0143, 0.9958], ["Ge", 0.4774, 0.7575, 0.0022], ["Ge", 0.7535, 0.4886, 0.0059], ["O", 0.3869, 0.1162, 0.6998], ["O", 0.8439, 0.632, 0.6985], ["O", 0.106, 0.606, 0.5383], ["Al", 0.7756, 0.17, 0.5128], ["O", 0.7728, 0.0039, 0.5152], ["O", 0.3709, 0.9259, 0.8094], ["O", 0.8279, 0.8731, 0.6565], ["Al", 0.1763, 0.4817, 0.5646], ["O", 0.8946, 0.2091, 0.5409], ["Ca", 0.7399, 0.3952, 0.9166], ["O", 0.7222, 0.9899, 0.5966], ["O", 0.2136, 0.7488, 0.6488], ["O", 0.5166, 0.5579, 0.8046], ["Ca", 0.0399, 0.6203, 0.9132], ["Ca", 0.3083, 0.0446, 0.7621], ["Al", 0.0614, 0.2771, 0.9059], ["O", 0.0827, 0.4222, 0.8915], ["O", 0.9184, 0.3948, 0.7061], ["Al", 0.0677, 0.8283, 0.8584], ["O", 0.9984, 0.8493, 0.5173], ["O", 0.6144, 0.0245, 0.7649], ["Al", 0.8703, 0.191, 0.8378], ["Ca", 0.669, 0.6804, 0.7757], ["Al", 0.6361, 0.4323, 0.5997], ["Ca", 0.5052, 0.3491, 0.522], ["Ca", 0.3726, 0.8604, 0.5172], ["O", 0.8544, 0.387, 0.9808], ["Ca", 0.9544, 0.9453, 0.9262], ["Al", 0.4619, 0.557, 0.8536], ["O", 0.7699, 0.3808, 0.6171], ["O", 0.312, 0.4623, 0.5416], ["Ca", 0.9333, 0.2841, 0.6], ["O", 0.6947, 0.5532, 0.9622], ["O", 0.0636, 0.8051, 0.8052], ["Al", 0.217, 0.5946, 0.6548], ["O", 0.2986, 0.968, 0.6272], ["O", 0.5489, 0.5735, 0.7231], ["Ca", 0.7382, 0.1721, 0.7429], ["Ca", 0.2373, 0.2521, 0.6761], ["Al", 0.2776, 0.8195, 0.6078], ["O", 0.0369, 0.2072, 0.6587], ["O", 0.775, 0.0025, 0.9458], ["Al", 0.464, 0.4593, 0.6873], ["Ca", 0.0589, 0.2067, 0.5095], ["O", 0.6781, 0.7164, 0.892], ["Ca", 0.2894, 0.7478, 0.8192], ["Ca", 0.5137, 0.7146, 0.6766], ["O", 0.0035, 0.1885, 0.8667], ["Al", 0.6506, 0.019, 0.5483], ["Al", 0.9938, 0.6637, 0.802], ["O", 0.8884, 0.6064, 0.5272], ["Ca", 0.4151, 0.5364, 0.5958], ["O", 0.2115, 0.0072, 0.9548], ["Al", 0.4281, 0.9961, 0.8508], ["O", 0.8547, 0.5469, 0.891], ["Ca", 0.2807, 0.5431, 0.484], ["O", 0.4288, 0.3176, 0.6643], ["O", 0.3796, 0.4249, 0.7335], ["O", 0.6868, 0.7476, 0.5874], ["Al", 0.6043, 0.6202, 0.9273], ["O", 0.0208, 0.4474, 0.4709], ["O", 0.5483, 0.9034, 0.5464], ["Al", 0.1201, 0.9399, 0.5344], ["Ca", 0.9689, 0.982, 0.776], ["O", 0.4968, 0.9161, 0.8918], ["Ca", 0.4039, 0.3687, 0.9149], ["O", 0.1984, 0.9907, 0.4926], ["Al", 0.9659, 0.5437, 0.7109], ["O", 0.1301, 0.615, 0.9807], ["Ca", 0.193, 0.4748, 0.7513], ["Al", 0.6573, 0.0027, 0.8139], ["Al", 0.8298, 0.7889, 0.7003], ["O", 0.9784, 0.7788, 0.9586], ["O", 0.4986, 0.7049, 0.9525], ["O", 0.0993, 0.1616, 0.4344], ["O", 0.1987, 0.2112, 0.8987], ["O", 0.0561, 0.3891, 0.5506], ["O", 0.9426, 0.0163, 0.4635], ["O", 0.1195, 0.2764, 0.7356], ["O", 0.5888, 0.2915, 0.9446], ["O", 0.2985, 0.0411, 0.8749], ["O", 0.6331, 0.1683, 0.5343], ["Al", 0.5243, 0.1923, 0.6851], ["O", 0.2113, 0.8437, 0.5615], ["Al", 0.3383, 0.9745, 0.6811], ["O", 0.5063, 0.3459, 0.5875], ["O", 0.9313, 0.2648, 0.7956], ["O", 0.3557, 0.0809, 0.5446], ["O", 0.1845, 0.7576, 0.8817], ["O", 0.9313, 0.7837, 0.5884], ["O", 0.5487, 0.5084, 0.895], ["Al", 0.8005, 0.8397, 0.6063], ["O", 0.5731, 0.5049, 0.6443], ["O", 0.1457, 0.1156, 0.8034], ["O", 0.3062, 0.6394, 0.764], ["Al", 0.9946, 0.5001, 0.519], ["O", 0.3085, 0.4455, 0.9628], ["O", 0.6174, 0.1273, 0.4372], ["O", 0.5909, 0.082, 0.9845], ["O", 0.2037, 0.9588, 0.7089], ["O", 0.5569, 0.0823, 0.8445], ["O", 0.9226, 0.1221, 0.7246], ["O", 0.116, 0.0675, 0.5651], ["O", 0.7886, 0.293, 0.8638], ["Ca", 0.1466, 0.7661, 0.7197], ["O", 0.013, 0.585, 0.7588], ["Al", 0.8731, 0.9101, 0.4918], ["O", 0.6243, 0.291, 0.7074], ["O", 0.0771, 0.5827, 0.8371], ["Ca", 0.9964, 0.0006, 0.6756], ["Al", 0.5702, 0.8016, 0.8664], ["Al", 0.5903, 0.9389, 0.7225], ["Al", 0.1737, 0.4653, 0.8504], ["Al", 0.9882, 0.7162, 0.547], ["O", 0.5505, 0.882, 0.6374], ["O", 0.4564, 0.4641, 0.4662], ["Al", 0.5496, 0.8182, 0.5901], ["O", 0.9323, 0.7812, 0.8788], ["Ca", 0.7339, 0.4457, 0.6807], ["O", 0.9557, 0.8514, 0.7244], ["O", 0.4286, 0.0056, 0.4682], ["O", 0.3242, 0.487, 0.8605], ["Ca", 0.3394, 0.8059, 0.9181], ["O", 0.6079, 0.5098, 0.5548], ["O", 0.7889, 0.2568, 0.4691], ["Al", 0.8186, 0.6808, 0.8693], ["O", 0.3218, 0.736, 0.4685], ["O", 0.4454, 0.709, 0.8631], ["O", 0.3647, 0.5696, 0.6673], ["Ca", 0.6088, 0.0916, 0.9129], ["Al", 0.4356, 0.2474, 0.6164], ["O", 0.7903, 0.7927, 0.4715], ["O", 0.4454, 0.8895, 0.7091], ["O", 0.5348, 0.1392, 0.6322], ["O", 0.1547, 0.3705, 0.8103], ["O", 0.0664, 0.975, 0.8702], ["Al", 0.3181, 0.0882, 0.4943], ["O", 0.4111, 0.7446, 0.5917], ["O", 0.4104, 0.1684, 0.9417], ["Al", 0.26, 0.0785, 0.5863], ["O", 0.8401, 0.6496, 0.8163], ["Al", 0.9886, 0.2542, 0.7059], ["O", 0.8045, 0.0618, 0.8172], ["Al", 0.145, 0.101, 0.8574], ["Al", 0.4351, 0.5491, 0.7592], ["Ca", 0.9115, 0.4404, 0.8376], ["O", 0.6385, 0.0539, 0.6898], ["Al", 0.0849, 0.2532, 0.7869], ["O", 0.1434, 0.6196, 0.4365], ["Al", 0.6268, 0.0149, 0.6385], ["O", 0.2037, 0.5068, 0.6135], ["O", 0.0043, 0.2295, 0.9511], ["Ca", 0.6999, 0.6521, 0.526], ["O", 0.6322, 0.6286, 0.4482], ["O", 0.6851, 0.8125, 0.7228], ["Al", 0.2842, 0.1056, 0.9229], ["O", 0.2888, 0.208, 0.612], ["O", 0.1108, 0.5656, 0.6914], ["O", 0.3658, 0.8607, 0.9858], ["O", 0.2881, 0.2305, 0.4739], ["O", 0.6458, 0.8486, 0.8241]]}, "definitions": "The barrier for holes is the channel's valence edge less the insulator's, and that for electrons is the insulator's conduction edge less the channel's. By our own rule, the glass's valence edge passes over one filled level for every 20 anions, which in oxides usually puts it 0.2 to 0.7 eV under the highest, and with nitrogen can put it further. Its conduction edge passes over up to as many empty levels that are spread over fewer than ten atoms.", "run_times": ["r²SCAN and HSE06 on the channel's crystal in our DFT code (8 atoms): 44 s on 16 vCPUs (Intel Xeon).", "melt, quench and vibrations of the glass with PET-MAD, 6 runs (115 atoms): 2,714 to 8,484 s each on 4 vCPUs (AMD EPYC).", "r²SCAN relaxation of the glass in our DFT code, 6 runs (115 atoms): 103 to 380 s each on 16 vCPUs (AMD EPYC, Intel Xeon).", "levels of the glass in our DFT code, once with HSE06 and twice with dielectric-dependent PBE0, 6 runs (115 atoms): 197 to 491 s each on 16 vCPUs (AMD EPYC, Intel Xeon).", "melt and quench of the insulator on the channel with PET-MAD, 10 runs (249 atoms): 750 to 1,465 s each on 16 vCPUs (AMD EPYC, Intel Xeon).", "r²SCAN relaxation of the stack in our DFT code, 10 runs (249 atoms): 299 to 628 s each on 16 vCPUs (AMD EPYC, Intel Xeon)."]}